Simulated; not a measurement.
{"material": "amorphous Ga₀.₇Y₀.₃O₁.₅ on GaAs", "family": "amorphous insulators on silicon, germanium and other cubic channels", "design": {"channel": "GaAs", "host": "Ga", "guest": "Y", "share": 0.3, "nitrogen": 0}, "what": "one periodic stack of amorphous Ga₀.₇Y₀.₃O₁.₅ and GaAs(001), with two interfaces", "formula": "Ga90Y18As40O102", "method": "A stack is periodic, with two abrupt interfaces on GaAs(001), and has no native oxide, interlayer, hydrogen or fixed charge. Both of the channel's faces end in Ga. The insulator has just enough extra anions to take the electrons of the faces' cut bonds. The insulator was melted and quenched between the faces by the learned potential PET-MAD, with every mass set to 25 u, under restraints that keep the channel whole, its back bonds free of anions, the anions apart and the film unpolarised. Then r²SCAN relaxed it for up to about eight steps at one k-point, with the channel's inner planes held, and lined up the two sides by the potentials at their atoms. The insulator's edges are medians over 6 cells of the glass alone, which PET-MAD quenched and r²SCAN relaxed. They are from PBE0 with 1/ε∞ of exact exchange, in one snapshot of PET-MAD's zero-point and 300 K vibrations. The channel's edges are HSE06's at r²SCAN's lattice, with the valence edge raised as spin–orbit coupling raises r²SCAN's. The code is our DFT code, but for the channel's lattice and spin–orbit shift and the glass's ε∞, which are VASP's.", "check_against_measurements": {"summary": "This method failed its check, against internal photoemission from one group on 12 channels and photoemission from seven groups on silicon. Between channels, a change in the insulator's conduction edge over the channel's valence edge was 0.68 eV off (root mean square), where 0.5 was allowed and predicting no change gives 0.70. A change of insulator was 0.69 eV off for electrons, against 0.64, and 0.87 for holes, against 0.92. Without silica, both were about twice as far off as predicting no change. Against internal photoemission, the conduction edges of insulators other than silica lay 0.5 eV too low on silicon, on average, and 0.5 eV too high on germanium. Barriers for holes were 0.7 eV too high on average, and Al₂O₃'s and HfO₂'s on silicon 0.9 to 2.3 eV too high. Nine of the alloy channels weren't compared, SiGe among them. The channel's gap, which the barrier for electrons subtracts, is unchecked, as are the density, the permittivity and the bonds.", "properties": {}}, "caveats": ["The potential feels no long-range field, and it sets where the ions near the interface end up, and so the interface's dipole. Melting eight pairs again in r²SCAN moved their mean barriers by up to 0.7 eV, and the standard errors leave that out.", "A stack has a gap if r²SCAN gives it over 0.3 eV at its one k-point. The others are averaged in, and the mean is unsound if they are the majority.", "By our own rule, a cell is partly crystallised if its cations' strongest Bragg peak is over half a perfect crystal's. Glassy ones have 0.15 to 0.4 of it, and some lie between.", "The hybrid's gaps of these glasses can miss those of real films by about 2 eV either way. Silica's is 9.9 eV against a measured 8.9 (Afanas'ev and Stesmans, 2000)."], "this_stack": {"electron_barrier_ev": 1.069, "hole_barrier_ev": 2.91, "r2scan_gap_at_one_k_point_ev": 1.517}, "mean_of_all_stacks": {"electron_barrier_ev": 0.783, "hole_barrier_ev": 3.196, "percent_with_a_gap": 100.0}, "partly_crystallised": false, "strongest_bragg_peak_of_the_cations": 0.138, "mean_atom_of_the_channel_faces": {"bonds_to_insulator_anions": 2.0, "bonds_to_insulator_cations": 0.25, "bonds_along_the_face": 0.0, "share_with_under_four_bonds": 0.125}, "largest_force_left_ev_angstrom": 0.171, "quench_ps": 14.4, "structure_from_learned_potential": {"lattice_angstrom": [[11.336, 0.0, 0.0], [0.0, 11.336, 0.0], [0.0, 0.0, 33.205]], "sites_fractional": [["Ga", 0.0436, 0.0339, 0.432], ["Ga", 0.2446, 0.2537, 0.4323], ["Ga", 0.0344, 0.5083, 0.4301], ["Ga", 0.249, 0.7421, 0.4354], ["Ga", 0.4849, 0.9707, 0.4188], ["Ga", 0.751, 0.2495, 0.4373], ["Ga", 0.5278, 0.505, 0.4303], ["Ga", 0.7362, 0.7342, 0.4182], ["As", 0.1257, 0.3686, 0.384], ["As", 0.3773, 0.1324, 0.3866], ["As", 0.1302, 0.8746, 0.3896], ["As", 0.3765, 0.6167, 0.3894], ["As", 0.6333, 0.3674, 0.387], ["As", 0.8809, 0.1293, 0.3905], ["As", 0.6287, 0.8723, 0.3778], ["As", 0.8882, 0.6181, 0.3868], ["Ga", 0.995, 0.2495, 0.3423], ["Ga", 0.2516, 0.0016, 0.3438], ["Ga", 0.0039, 0.755, 0.3435], ["Ga", 0.2536, 0.4989, 0.3433], ["Ga", 0.5025, 0.2519, 0.3425], ["Ga", 0.7592, 0.0074, 0.3421], ["Ga", 0.4932, 0.7409, 0.3417], ["Ga", 0.7527, 0.4967, 0.343], ["As", 0.125, 0.125, 0.2987], ["As", 0.375, 0.375, 0.2987], ["As", 0.125, 0.625, 0.2987], ["As", 0.375, 0.875, 0.2987], ["As", 0.625, 0.125, 0.2987], ["As", 0.875, 0.375, 0.2987], ["As", 0.625, 0.625, 0.2987], ["As", 0.875, 0.875, 0.2987], ["Ga", 0.0, 0.0, 0.2561], ["Ga", 0.25, 0.25, 0.2561], ["Ga", 0.0, 0.5, 0.2561], ["Ga", 0.25, 0.75, 0.2561], ["Ga", 0.5, 0.0, 0.2561], ["Ga", 0.75, 0.25, 0.2561], ["Ga", 0.5, 0.5, 0.2561], ["Ga", 0.75, 0.75, 0.2561], ["As", 0.125, 0.375, 0.2134], ["As", 0.375, 0.125, 0.2134], ["As", 0.125, 0.875, 0.2134], ["As", 0.375, 0.625, 0.2134], ["As", 0.625, 0.375, 0.2134], ["As", 0.875, 0.125, 0.2134], ["As", 0.625, 0.875, 0.2134], ["As", 0.875, 0.625, 0.2134], ["Ga", 0.0, 0.25, 0.1707], ["Ga", 0.25, 0.0, 0.1707], ["Ga", 0.0, 0.75, 0.1707], ["Ga", 0.25, 0.5, 0.1707], ["Ga", 0.5, 0.25, 0.1707], ["Ga", 0.75, 0.0, 0.1707], ["Ga", 0.5, 0.75, 0.1707], ["Ga", 0.75, 0.5, 0.1707], ["As", 0.125, 0.125, 0.128], ["As", 0.375, 0.375, 0.128], ["As", 0.125, 0.625, 0.128], ["As", 0.375, 0.875, 0.128], ["As", 0.625, 0.125, 0.128], ["As", 0.875, 0.375, 0.128], ["As", 0.625, 0.625, 0.128], ["As", 0.875, 0.875, 0.128], ["Ga", 0.0093, 0.9929, 0.0839], ["Ga", 0.2478, 0.2543, 0.0822], ["Ga", 0.002, 0.4969, 0.0852], ["Ga", 0.2547, 0.7549, 0.0833], ["Ga", 0.4927, 0.9997, 0.0815], ["Ga", 0.7495, 0.2512, 0.0868], ["Ga", 0.4967, 0.5001, 0.0849], ["Ga", 0.7511, 0.7512, 0.0842], ["As", 0.1221, 0.3838, 0.0373], ["As", 0.3671, 0.1296, 0.0383], ["As", 0.1443, 0.8858, 0.0399], ["As", 0.3758, 0.6219, 0.0398], ["As", 0.6268, 0.3776, 0.0449], ["As", 0.8817, 0.1328, 0.0461], ["As", 0.6222, 0.8675, 0.0386], ["As", 0.8848, 0.6288, 0.0453], ["Ga", 0.9591, 0.2877, 0.999], ["Ga", 0.2402, 0.0398, 0.9809], ["Ga", 0.045, 0.7227, 0.0037], ["Ga", 0.2055, 0.5559, 0.9952], ["Ga", 0.5225, 0.2376, 0.0012], ["Ga", 0.7422, 0.0208, 0.0073], ["Ga", 0.5263, 0.7085, 0.9946], ["Ga", 0.7551, 0.5072, 0.0052], ["O", 0.9485, 0.0045, 0.4748], ["O", 0.3241, 0.7767, 0.7941], ["O", 0.5043, 0.8128, 0.7337], ["Ga", 0.5396, 0.1173, 0.4992], ["O", 0.5326, 0.4363, 0.482], ["Ga", 0.9881, 0.0557, 0.5396], ["O", 0.668, 0.3658, 0.5834], ["Y", 0.1325, 0.7553, 0.7765], ["O", 0.3604, 0.9481, 0.9658], ["Ga", 0.333, 0.3253, 0.9386], ["Ga", 0.4171, 0.6383, 0.5476], ["O", 0.5773, 0.0752, 0.5516], ["O", 0.6494, 0.6065, 0.9764], ["Ga", 0.2541, 0.7516, 0.6191], ["O", 0.1671, 0.1256, 0.4573], ["Ga", 0.9901, 0.8508, 0.6069], ["O", 0.9439, 0.7941, 0.9704], ["O", 0.1292, 0.7941, 0.5835], ["O", 0.3431, 0.5304, 0.517], ["O", 0.7606, 0.7959, 0.4714], ["O", 0.4882, 0.3423, 0.6493], ["O", 0.6366, 0.1308, 0.9853], ["O", 0.1513, 0.6104, 0.4515], ["Y", 0.6638, 0.6899, 0.6004], ["O", 0.4142, 0.3378, 0.5612], ["O", 0.2936, 0.2429, 0.7665], ["O", 0.5347, 0.9576, 0.7984], ["O", 0.4491, 0.733, 0.9439], ["O", 0.874, 0.4232, 0.5489], ["Ga", 0.0271, 0.9612, 0.8564], ["Ga", 0.9523, 0.9353, 0.9474], ["O", 0.1274, 0.5487, 0.5493], ["O", 0.7478, 0.3259, 0.676], ["Y", 0.6955, 0.3953, 0.5187], ["O", 0.0759, 0.2814, 0.8801], ["Ga", 0.2502, 0.0981, 0.5087], ["Ga", 0.3955, 0.5966, 0.9149], ["O", 0.3578, 0.9805, 0.5277], ["O", 0.0185, 0.5225, 0.89], ["O", 0.3809, 0.5018, 0.788], ["O", 0.8067, 0.0126, 0.9553], ["O", 0.3656, 0.7609, 0.5786], ["Ga", 0.1315, 0.2858, 0.6606], ["Y", 0.455, 0.1607, 0.7792], ["O", 0.9703, 0.2566, 0.6456], ["Ga", 0.9103, 0.6554, 0.6472], ["O", 0.7147, 0.247, 0.9048], ["O", 0.1547, 0.046, 0.8779], ["O", 0.1283, 0.8481, 0.8374], ["O", 0.2626, 0.7726, 0.4944], ["O", 0.4046, 0.9143, 0.8715], ["O", 0.7993, 0.9354, 0.7646], ["Y", 0.8288, 0.3875, 0.619], ["Y", 0.8782, 0.2422, 0.7195], ["O", 0.5381, 0.9762, 0.4718], ["Y", 0.4369, 0.9589, 0.5888], ["Ga", 0.1448, 0.8238, 0.5275], ["O", 0.7605, 0.0726, 0.6171], ["Ga", 0.8049, 0.0461, 0.8042], ["Ga", 0.4506, 0.8977, 0.9253], ["Y", 0.6652, 0.8021, 0.7831], ["O", 0.6336, 0.6269, 0.4451], ["O", 0.0051, 0.7911, 0.658], ["O", 0.3623, 0.1247, 0.6097], ["Ga", 0.1292, 0.5729, 0.6897], ["O", 0.3323, 0.8577, 0.6507], ["O", 0.9987, 0.0122, 0.5997], ["O", 0.4859, 0.3009, 0.9521], ["O", 0.2379, 0.1996, 0.9524], ["Ga", 0.4035, 0.9039, 0.768], ["O", 0.9785, 0.5268, 0.6152], ["Ga", 0.9156, 0.1021, 0.6359], ["Ga", 0.2613, 0.9475, 0.8473], ["O", 0.7556, 0.6778, 0.7356], ["Y", 0.2269, 0.417, 0.7577], ["Y", 0.9369, 0.6054, 0.5472], ["O", 0.2967, 0.0158, 0.7989], ["O", 0.7769, 0.5292, 0.8968], ["O", 0.0885, 0.0246, 0.9557], ["Ga", 0.3928, 0.6466, 0.8171], ["Y", 0.1852, 0.4547, 0.8703], ["O", 0.1984, 0.3515, 0.6138], ["Y", 0.5483, 0.3345, 0.8795], ["O", 0.0373, 0.4481, 0.4842], ["O", 0.7281, 0.6114, 0.5347], ["O", 0.5186, 0.5626, 0.5835], ["Ga", 0.6639, 0.6217, 0.918], ["O", 0.7578, 0.578, 0.6481], ["Y", 0.9103, 0.8882, 0.7125], ["Ga", 0.6587, 0.6317, 0.6933], ["O", 0.9654, 0.5934, 0.6968], ["O", 0.379, 0.8558, 0.4372], ["O", 0.1993, 0.6154, 0.7356], ["Ga", 0.3976, 0.364, 0.5042], ["Ga", 0.8845, 0.8712, 0.4943], ["O", 0.2872, 0.4968, 0.9472], ["Ga", 0.4678, 0.8353, 0.6811], ["Ga", 0.5167, 0.4022, 0.5989], ["Ga", 0.6866, 0.1102, 0.9311], ["O", 0.7881, 0.7473, 0.8345], ["O", 0.53, 0.2351, 0.7224], ["O", 0.6691, 0.7814, 0.9116], ["O", 0.8652, 0.38, 0.8377], ["Ga", 0.8841, 0.5745, 0.7451], ["O", 0.1368, 0.4104, 0.6954], ["O", 0.2024, 0.6064, 0.6392], ["O", 0.2169, 0.167, 0.6819], ["O", 0.3179, 0.6181, 0.8664], ["O", 0.3503, 0.3526, 0.885], ["O", 0.5707, 0.0098, 0.9113], ["O", 0.1239, 0.4228, 0.8108], ["Ga", 0.5443, 0.0144, 0.8535], ["O", 0.8463, 0.9538, 0.5417], ["O", 0.8727, 0.7343, 0.5946], ["O", 0.996, 0.7643, 0.5117], ["O", 0.7872, 0.1955, 0.7803], ["O", 0.0419, 0.2211, 0.7528], ["O", 0.0845, 0.9078, 0.7425], ["O", 0.3976, 0.1953, 0.4922], ["O", 0.6053, 0.3874, 0.8077], ["Ga", 0.9492, 0.3308, 0.5091], ["O", 0.6343, 0.8816, 0.5927], ["Ga", 0.6512, 0.6931, 0.4957], ["O", 0.1278, 0.985, 0.5269], ["Ga", 0.192, 0.5124, 0.4963], ["O", 0.9011, 0.0656, 0.6892], ["Ga", 0.758, 0.3496, 0.7975], ["O", 0.7145, 0.9855, 0.8475], ["O", 0.9706, 0.6414, 0.7852], ["Ga", 0.7149, 0.0102, 0.5661], ["O", 0.8375, 0.4208, 0.7541], ["O", 0.853, 0.4036, 0.9784], ["Y", 0.412, 0.1452, 0.6753], ["O", 0.7681, 0.8373, 0.6688], ["O", 0.2699, 0.3767, 0.4686], ["O", 0.9207, 0.9028, 0.8929], ["O", 0.5305, 0.9824, 0.6584], ["O", 0.5566, 0.7095, 0.6594], ["O", 0.8324, 0.3553, 0.4696], ["O", 0.5354, 0.5282, 0.9026], ["Ga", 0.5404, 0.5055, 0.7754], ["Ga", 0.2915, 0.2449, 0.5821], ["O", 0.9807, 0.2345, 0.9481], ["O", 0.9528, 0.0712, 0.8257], ["O", 0.5103, 0.7469, 0.5157], ["Ga", 0.1385, 0.4988, 0.6011], ["Ga", 0.4108, 0.8661, 0.4922], ["Y", 0.8887, 0.3701, 0.9096], ["Ga", 0.6836, 0.9481, 0.6451], ["Y", 0.1844, 0.0859, 0.7432], ["Ga", 0.5952, 0.3522, 0.692], ["O", 0.5539, 0.6476, 0.8038], ["O", 0.3783, 0.0267, 0.7284], ["O", 0.1934, 0.2134, 0.5413], ["O", 0.6616, 0.213, 0.4832], ["Ga", 0.769, 0.8503, 0.8764], ["O", 0.5862, 0.4995, 0.7205], ["Y", 0.0138, 0.2629, 0.817], ["O", 0.5153, 0.171, 0.8432], ["Ga", 0.1079, 0.1634, 0.9187], ["Y", 0.8969, 0.5865, 0.8465], ["O", 0.9308, 0.2008, 0.5394]]}, "structure_after_r2scan": {"lattice_angstrom": [[11.336, 0.0, 0.0], [0.0, 11.336, 0.0], [0.0, 0.0, 33.205]], "sites_fractional": [["Ga", 0.0326, 0.0244, 0.4301], ["Ga", 0.2303, 0.25, 0.4291], ["Ga", 0.0229, 0.5123, 0.4274], ["Ga", 0.2438, 0.7378, 0.4325], ["Ga", 0.479, 0.9676, 0.4179], ["Ga", 0.7413, 0.246, 0.4354], ["Ga", 0.5222, 0.5, 0.4281], ["Ga", 0.7312, 0.7387, 0.4211], ["As", 0.1185, 0.3713, 0.3824], ["As", 0.3741, 0.1326, 0.3864], ["As", 0.1281, 0.873, 0.3876], ["As", 0.3748, 0.614, 0.3881], ["As", 0.63, 0.3653, 0.3851], ["As", 0.8795, 0.132, 0.3893], ["As", 0.6272, 0.8729, 0.3781], ["As", 0.88, 0.6237, 0.3866], ["Ga", 0.9928, 0.248, 0.3411], ["Ga", 0.2504, 0.9997, 0.3435], ["Ga", 0.0021, 0.7543, 0.343], ["Ga", 0.2518, 0.498, 0.3425], ["Ga", 0.5001, 0.2497, 0.3417], ["Ga", 0.7593, 0.0075, 0.3424], ["Ga", 0.4932, 0.7405, 0.3417], ["Ga", 0.7513, 0.497, 0.3429], ["As", 0.125, 0.125, 0.2987], ["As", 0.375, 0.375, 0.2987], ["As", 0.125, 0.625, 0.2987], ["As", 0.375, 0.875, 0.2987], ["As", 0.625, 0.125, 0.2987], ["As", 0.875, 0.375, 0.2987], ["As", 0.625, 0.625, 0.2987], ["As", 0.875, 0.875, 0.2987], ["Ga", 0.0, 0.0, 0.2561], ["Ga", 0.25, 0.25, 0.2561], ["Ga", 0.0, 0.5, 0.2561], ["Ga", 0.25, 0.75, 0.2561], ["Ga", 0.5, 0.0, 0.2561], ["Ga", 0.75, 0.25, 0.2561], ["Ga", 0.5, 0.5, 0.2561], ["Ga", 0.75, 0.75, 0.2561], ["As", 0.125, 0.375, 0.2134], ["As", 0.375, 0.125, 0.2134], ["As", 0.125, 0.875, 0.2134], ["As", 0.375, 0.625, 0.2134], ["As", 0.625, 0.375, 0.2134], ["As", 0.875, 0.125, 0.2134], ["As", 0.625, 0.875, 0.2134], ["As", 0.875, 0.625, 0.2134], ["Ga", 0.0, 0.25, 0.1707], ["Ga", 0.25, 0.0, 0.1707], ["Ga", 0.0, 0.75, 0.1707], ["Ga", 0.25, 0.5, 0.1707], ["Ga", 0.5, 0.25, 0.1707], ["Ga", 0.75, 0.0, 0.1707], ["Ga", 0.5, 0.75, 0.1707], ["Ga", 0.75, 0.5, 0.1707], ["As", 0.125, 0.125, 0.128], ["As", 0.375, 0.375, 0.128], ["As", 0.125, 0.625, 0.128], ["As", 0.375, 0.875, 0.128], ["As", 0.625, 0.125, 0.128], ["As", 0.875, 0.375, 0.128], ["As", 0.625, 0.625, 0.128], ["As", 0.875, 0.875, 0.128], ["Ga", 0.0053, 0.9987, 0.0846], ["Ga", 0.2506, 0.2495, 0.0832], ["Ga", 0.0038, 0.4973, 0.086], ["Ga", 0.2483, 0.7554, 0.0846], ["Ga", 0.4926, 0.9998, 0.081], ["Ga", 0.7484, 0.2514, 0.0861], ["Ga", 0.5001, 0.498, 0.0857], ["Ga", 0.7459, 0.7533, 0.0851], ["As", 0.117, 0.374, 0.0369], ["As", 0.3627, 0.126, 0.0367], ["As", 0.1413, 0.8891, 0.0394], ["As", 0.3835, 0.6294, 0.0404], ["As", 0.6228, 0.3752, 0.0431], ["As", 0.8788, 0.133, 0.0435], ["As", 0.6211, 0.8674, 0.0366], ["As", 0.871, 0.6183, 0.0466], ["Ga", 0.9503, 0.2842, 0.9951], ["Ga", 0.2351, 0.0393, 0.9773], ["Ga", 0.988, 0.7652, 0.0151], ["Ga", 0.26, 0.4991, 0.0024], ["Ga", 0.5171, 0.2356, 0.9997], ["Ga", 0.7396, 0.0203, 0.0037], ["Ga", 0.5283, 0.7119, 0.9911], ["Ga", 0.7467, 0.5021, 0.0016], ["O", 0.9083, 0.9641, 0.456], ["O", 0.3127, 0.7722, 0.7927], ["O", 0.4884, 0.8064, 0.7305], ["Ga", 0.5341, 0.108, 0.4987], ["O", 0.5196, 0.4265, 0.4794], ["Ga", 0.0361, 0.0886, 0.5461], ["O", 0.6506, 0.3635, 0.5831], ["Y", 0.123, 0.7506, 0.7736], ["O", 0.3499, 0.9431, 0.9612], ["Ga", 0.3351, 0.3125, 0.9338], ["Ga", 0.3951, 0.6337, 0.5456], ["O", 0.5771, 0.0614, 0.5503], ["O", 0.6457, 0.6053, 0.9729], ["Ga", 0.227, 0.7572, 0.6155], ["O", 0.1609, 0.1171, 0.4538], ["Ga", 0.955, 0.8585, 0.5927], ["O", 0.9086, 0.8157, 0.9732], ["O", 0.107, 0.8002, 0.5785], ["O", 0.3299, 0.5248, 0.5133], ["O", 0.7498, 0.7843, 0.4757], ["O", 0.469, 0.3372, 0.6479], ["O", 0.6289, 0.1279, 0.9834], ["O", 0.1477, 0.6037, 0.4476], ["Y", 0.6424, 0.673, 0.5968], ["O", 0.3943, 0.3307, 0.5593], ["O", 0.2814, 0.2389, 0.7605], ["O", 0.5222, 0.9553, 0.7948], ["O", 0.4429, 0.7294, 0.9416], ["O", 0.8634, 0.4025, 0.5484], ["Ga", 0.0181, 0.9576, 0.8534], ["Ga", 0.9403, 0.9444, 0.9439], ["O", 0.1148, 0.5414, 0.5475], ["O", 0.7303, 0.319, 0.6742], ["Y", 0.6799, 0.3846, 0.5177], ["O", 0.0699, 0.2752, 0.8751], ["Ga", 0.2486, 0.0847, 0.5029], ["Ga", 0.3927, 0.5919, 0.913], ["O", 0.3479, 0.9699, 0.5262], ["O", 0.0164, 0.5167, 0.8862], ["O", 0.3695, 0.4996, 0.7854], ["O", 0.798, 0.024, 0.9506], ["O", 0.3433, 0.7567, 0.5762], ["Ga", 0.1138, 0.2841, 0.659], ["Y", 0.4408, 0.1548, 0.7758], ["O", 0.9526, 0.2525, 0.6445], ["Ga", 0.8914, 0.664, 0.6418], ["O", 0.7074, 0.2489, 0.9004], ["O", 0.1467, 0.0418, 0.874], ["O", 0.1171, 0.8429, 0.8343], ["O", 0.256, 0.7637, 0.4918], ["O", 0.3969, 0.9104, 0.8679], ["O", 0.7878, 0.9327, 0.7607], ["Y", 0.8113, 0.3875, 0.6189], ["Y", 0.864, 0.2364, 0.7166], ["O", 0.5302, 0.968, 0.4712], ["Y", 0.4277, 0.9494, 0.5871], ["Ga", 0.1338, 0.8149, 0.5229], ["O", 0.7588, 0.045, 0.617], ["Ga", 0.7965, 0.0429, 0.8004], ["Ga", 0.4446, 0.8951, 0.9218], ["Y", 0.6547, 0.8011, 0.7818], ["O", 0.6232, 0.6242, 0.4431], ["O", 0.9699, 0.8131, 0.6466], ["O", 0.355, 0.117, 0.6078], ["Ga", 0.1115, 0.5762, 0.687], ["O", 0.3126, 0.8562, 0.6477], ["O", 0.0041, 0.0261, 0.5974], ["O", 0.4861, 0.2921, 0.9488], ["O", 0.2343, 0.1934, 0.9478], ["Ga", 0.3911, 0.898, 0.7652], ["O", 0.9619, 0.5249, 0.6135], ["Ga", 0.9089, 0.0933, 0.6358], ["Ga", 0.2521, 0.9405, 0.844], ["O", 0.7371, 0.67, 0.7366], ["Y", 0.2167, 0.4143, 0.7533], ["Y", 0.9208, 0.5909, 0.5431], ["O", 0.2831, 0.0105, 0.7952], ["O", 0.776, 0.5327, 0.8948], ["O", 0.0819, 0.0223, 0.952], ["Ga", 0.3824, 0.6428, 0.8159], ["Y", 0.1799, 0.4451, 0.8657], ["O", 0.1787, 0.3444, 0.6106], ["Y", 0.5453, 0.3338, 0.8739], ["O", 0.0176, 0.4552, 0.482], ["O", 0.7101, 0.5872, 0.5326], ["O", 0.4932, 0.5539, 0.5815], ["Ga", 0.6581, 0.6205, 0.9147], ["O", 0.7426, 0.5747, 0.6465], ["Y", 0.9007, 0.8763, 0.7092], ["Ga", 0.6463, 0.6412, 0.6909], ["O", 0.9524, 0.6233, 0.6946], ["O", 0.372, 0.8533, 0.4352], ["O", 0.1894, 0.6119, 0.7321], ["Ga", 0.3838, 0.3591, 0.502], ["Ga", 0.8816, 0.8643, 0.4952], ["O", 0.2972, 0.4833, 0.9481], ["Ga", 0.447, 0.8281, 0.6781], ["Ga", 0.4974, 0.3957, 0.5975], ["Ga", 0.6725, 0.1162, 0.9286], ["O", 0.7809, 0.7464, 0.8318], ["O", 0.5182, 0.229, 0.7198], ["O", 0.6567, 0.7807, 0.9077], ["O", 0.8573, 0.3829, 0.834], ["Ga", 0.8717, 0.5752, 0.7421], ["O", 0.1115, 0.4131, 0.692], ["O", 0.1807, 0.6098, 0.6364], ["O", 0.2028, 0.1655, 0.6782], ["O", 0.31, 0.6108, 0.8654], ["O", 0.3473, 0.3474, 0.881], ["O", 0.5606, 0.0117, 0.9078], ["O", 0.1156, 0.4171, 0.8065], ["Ga", 0.5348, 0.0132, 0.8501], ["O", 0.8514, 0.9273, 0.5468], ["O", 0.8474, 0.72, 0.5884], ["O", 0.9885, 0.7474, 0.5084], ["O", 0.7808, 0.1957, 0.7782], ["O", 0.0298, 0.2172, 0.7488], ["O", 0.0748, 0.8992, 0.7381], ["O", 0.3888, 0.1857, 0.493], ["O", 0.599, 0.391, 0.8043], ["Ga", 0.9338, 0.3281, 0.5036], ["O", 0.6224, 0.866, 0.5915], ["Ga", 0.638, 0.6794, 0.4952], ["O", 0.1091, 0.9743, 0.5148], ["Ga", 0.1774, 0.5083, 0.4939], ["O", 0.8927, 0.057, 0.6885], ["Ga", 0.7508, 0.3523, 0.7936], ["O", 0.7043, 0.9812, 0.843], ["O", 0.9614, 0.6383, 0.7821], ["Ga", 0.7118, 0.9889, 0.5651], ["O", 0.8309, 0.4189, 0.7495], ["O", 0.8493, 0.4034, 0.975], ["Y", 0.3998, 0.1385, 0.6731], ["O", 0.7417, 0.8142, 0.6722], ["O", 0.2472, 0.3612, 0.4707], ["O", 0.9124, 0.8987, 0.8903], ["O", 0.517, 0.9729, 0.6556], ["O", 0.5354, 0.7028, 0.6558], ["O", 0.8132, 0.3596, 0.467], ["O", 0.5316, 0.5257, 0.8985], ["Ga", 0.5295, 0.5072, 0.772], ["Ga", 0.2791, 0.2364, 0.5824], ["O", 0.9789, 0.2364, 0.9442], ["O", 0.9451, 0.066, 0.8216], ["O", 0.4992, 0.7376, 0.5159], ["Ga", 0.1211, 0.496, 0.5997], ["Ga", 0.4044, 0.8567, 0.4904], ["Y", 0.8833, 0.3706, 0.9063], ["Ga", 0.6692, 0.9278, 0.6444], ["Y", 0.1699, 0.0804, 0.7392], ["Ga", 0.5784, 0.3513, 0.6902], ["O", 0.5418, 0.647, 0.8018], ["O", 0.3639, 0.0198, 0.7249], ["O", 0.179, 0.1768, 0.5442], ["O", 0.6509, 0.2061, 0.481], ["Ga", 0.7596, 0.8498, 0.8735], ["O", 0.5707, 0.5001, 0.7171], ["Y", 0.0011, 0.2602, 0.8129], ["O", 0.5074, 0.1696, 0.8387], ["Ga", 0.1022, 0.1598, 0.9147], ["Y", 0.893, 0.5877, 0.8443], ["O", 0.9331, 0.1784, 0.5197]]}, "definitions": "The barrier for holes is the channel's valence edge less the insulator's, and that for electrons is the insulator's conduction edge less the channel's. By our own rule, the glass's valence edge passes over one filled level for every 20 anions, which in oxides usually puts it 0.2 to 0.7 eV under the highest, and with nitrogen can put it further. Its conduction edge passes over up to as many empty levels that are spread over fewer than ten atoms.", "run_times": ["r²SCAN and HSE06 on the channel's crystal in our DFT code (8 atoms): 46 s on 16 vCPUs (Intel Xeon).", "melt, quench and vibrations of the glass with PET-MAD, 6 runs (115 atoms): 2,493 to 2,581 s each on 4 vCPUs (AMD EPYC).", "r²SCAN relaxation of the glass in our DFT code, 6 runs (115 atoms): 159 to 598 s each on 16 vCPUs (AMD EPYC, Intel Xeon).", "levels of the glass in our DFT code, once with HSE06 and twice with dielectric-dependent PBE0, 6 runs (115 atoms): 374 to 650 s each on 16 vCPUs (AMD EPYC).", "melt and quench of the insulator on the channel with PET-MAD, 10 runs (250 atoms): 630 to 1,805 s each on 16 vCPUs (AMD EPYC, Intel Xeon).", "r²SCAN relaxation of the stack in our DFT code, 10 runs (250 atoms): 332 to 752 s each on 16 vCPUs (AMD EPYC, Intel Xeon)."]}